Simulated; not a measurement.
{"subject": "MgZnO₂ with Ge on 12.5% of the Zn sites (2.6×10²¹ cm⁻³)", "series": ["Dopants on 12.5% of the Zn sites of MgZnO₂ (2.6×10²¹ cm⁻³)", "Ge on Zn in MgZnO₂"], "host": {"name": "MgZnO₂", "space_group": "Pmc2_1", "conventional_vectors_ang": {"a": [-3.265, 0.0, 0.0], "b": [0.0, 5.614, 0.0], "c": [0.0, 0.0, -5.153]}, "about": "Its lattice was relaxed beforehand in our DFT code, with r²SCAN. It's an ordered model of an alloy whose real crystals are usually disordered.", "conduction_edge_at": "Γ", "valence_edge_at": "Γ"}, "cell": {"about": "One neutral dopant in a periodic cell with the undoped lattice, so the dopants form an ordered array, all of them substitutional, with no pairs, clusters or compensating defects. It doesn't show whether so much can be dissolved, or how much of it would be active in a real sample. In particular, one neutral dopant can't form a negative DX centre by taking another's electron.", "formula": "Mg8Zn7O16Ge", "nearest_dopants_apart_ang": 7.6, "vectors_ang": [[0.0, -5.614, 5.153], [0.0, 5.614, 5.153], [-6.529, 0.0, -5.153]]}, "structure": {"method": "r²SCAN in VASP 6.6.1 (our patched build), on a k-mesh of 4×4×4, shifted off Γ, with our own optimiser. PBEsol first relaxed 6 starts with no symmetry in a cell of 64 atoms: the dopant on its site, with its neighbours moved out or in, with a bond broken in either of two ways, and shaken. r²SCAN then relaxed the lowest few there, each with the symmetry that it nearly had, and the best once more with no symmetry and a bond stretched. That search was repeated in a cell of 32 atoms, where free electrons cost more, and its best form, if new, was tried too. The lowest, and up to five others that might be lower at this concentration, were then relaxed in this cell. A form with less symmetry is taken only if it's lower by about 0.03 eV. In r²SCAN, a dopant whose valence differs from the replaced atom's began with a moment, and unless one is given lost it, or was lower without it. A hybrid's own relaxation, which wasn't run, might trap a carrier that this leaves free. This form came from a start that we added for this case, in this cell. ", "known_error": "The search can miss a lower form for a dopant with two or more spare electrons. ", "site": "Zn site, beside 4 O", "point_group": "m", "keeps_the_site's_symmetry": true, "dopant's_move_ang": 0.06, "bonds_ang": ["O 1.929", "O 1.929", "O 1.941", "O 2.881"], "the_replaced_atom's_bonds_ang": ["O 1.972", "O 1.983", "O 1.983", "O 1.991"], "atoms_near_the_dopant_ang": ["Ge 0.000 0.000 0.000", "O -1.531 -0.819 0.839", "O 1.531 -0.819 0.839", "O 0.000 1.787 0.759", "O 0.000 0.039 -2.880", "Mg 1.675 -2.685 0.039", "Mg -1.675 -2.685 0.039", "Mg -1.622 2.732 0.030", "Mg 1.622 2.732 0.030", "Zn -3.191 0.058 0.035", "Zn 3.191 0.058 0.035", "Mg -1.666 -0.880 -2.719", "Mg 1.665 -0.880 -2.719", "Zn 0.000 1.947 -2.685", "O 0.000 0.071 3.369", "Mg 1.624 -0.863 2.856", "Mg -1.624 -0.863 2.856", "Zn 0.000 1.940 2.819", "O 0.000 -3.507 0.463", "O 1.677 -2.684 -1.942", "O -1.677 -2.684 -1.942", "O -3.202 0.045 -1.948", "O 3.202 0.045 -1.948", "O -1.596 2.819 -1.929", "O 1.596 2.819 -1.929"], "other_forms": [{"energy_over_it_eV": 0.14, "site": "Zn site, beside 4 O", "point_group": "m", "keeps_the_site's_symmetry": true, "dopant's_move_ang": 0.12, "bonds_ang": ["O 1.908", "O 1.908", "O 1.921", "O 3.168"]}, {"energy_over_it_eV": 0.29, "site": "Zn site, beside 4 O", "point_group": "1", "keeps_the_site's_symmetry": false, "dopant's_move_ang": 0.1, "bonds_ang": ["O 1.930", "O 1.932", "O 1.940", "O 2.925"]}, {"energy_over_it_eV": 0.47, "site": "Zn site, beside 4 O", "point_group": "m", "keeps_the_site's_symmetry": true, "dopant's_move_ang": 0.07, "bonds_ang": ["O 2.046", "O 2.056", "O 2.172", "O 2.172"]}], "notes": ["Here the host is distorted throughout the cell, which changes its bands too.", "Another site or form lies close, and the other methods might prefer it."]}, "lattice_strain": {"method": "r²SCAN in VASP 6.6.1 (our patched build): the doped cell's stress, less the undoped cell's and corrected for the plane waves' cutoff and the forces left on its atoms, over the host's stiffness. This is the strain that would free the cell, to first order, averaged over the dopant's orientations. It includes the free carriers' own effect. The bands below are at the undoped lattice, and the gap's further change is the undoped host's under this strain, in r²SCAN.", "known_error": "Against measured lattices, for 17 dopants in Si, Ge, diamond, GaAs, GaSb and two oxides, the median error in the strain over the dopants' density was 0.25 Å³, or 9%, with every sign right, which passed our check. In those oxides, Nb's in SrTiO₃ was 1% too large, and Sn's in In₂O₃ 37% too small. It has no layered host.", "mean_linear_strain_percent": 0.434, "by_axis_percent": {"along a": -0.349, "along b": 0.286, "along c": 1.366}, "linear_strain_over_the_dopants'_density_ang3": 1.64, "gap's_further_change_eV": -0.067}, "bands": {"method": "Each method is a self-consistent run in VASP 6.6.1 (our patched build) on the structure above, with a Gaussian smearing of 0.08 eV and no spin–orbit coupling. Our own script unfolds its orbitals by projecting them on the host's Bloch states. A doped cell's band edge is where most of the weight of the host's edge state has gone, so the dopant's own states may lie in the gap beyond it. Where the dopant splits degenerate states, an edge or valley is the mean of those that fold onto one k-point of the cell. Changes are from the same cell with no dopant, and an edge's own shift is against the mean potential at the cores of the host's atoms beyond the dopant's neighbours. A share on an atom is that of the weight within all the atoms' spheres. Carriers count as free where over half of their orbital (or 35%, if that gives a whole number of them) lies on the host's few states nearest the edge, or nearly all on its nearest dozen, and the edge itself holds some. Two filled orbitals that share one such state evenly count as one. The plane waves reach 430 eV, with the PAW files Ge_d_GW, Mg_GW, O_GW and Zn_GW. Levels are from the doped cell's valence edge, and their ranges are over the k-points that were run. The dopant's own are the states with over a quarter of their weight on it, within the energies that were looked at. For these levels, an edge that isn't well defined is taken as the undoped cell's, aligned by the potential at the cores, or, in a cell with no free carriers or partly filled band, as its lowest empty level, if that is higher.", "known_error": "Which of a dopant's carriers are bound, and its own levels, weren't checked against measurements, and one dopant in a cell can't be a mixture of charge states. Mo on 6.25% of In₂O₃'s In sites has no free electrons here in HSE06, though measured Mo-doped films have 2 to 5×10²⁰ cm⁻³. In our tests on F in ZnO and Al in Si, a cutoff of 620 eV with finer grids moved the meta-GGAs' change of gap, Fermi level and mass by at most 1%. For Al in 54 atoms of Si, a finer k-mesh moved HSE06's by 3%, 1% and under 1%. The array's shape matters. For 147 dopants in two shapes of cell, scaled to one concentration, r²SCAN's change of gap differed by a median of 0.012 eV (28% of it), and for one in ten by over 0.04 eV, or more than its own size.", "HSE06, a screened hybrid": {"k_mesh": "3×3×3, through Γ", "spin": "It was run without spin.", "outcome": "It gives no free carriers.", "undoped_gap_eV": 3.845, "conduction_edge": {"note": "It isn't well defined, since the dopant spreads its weight over levels that lie well apart.", "split_between": [{"shift_eV": -2.418, "weight_percent": 35}, {"shift_eV": 0.875, "weight_percent": 59}]}, "valence_edge": {"shift_eV": -0.056, "weight_kept_percent": 70, "on_the_dopant_percent": 0.1}, "gap_between_the_cell's_filled_and_empty_bands_at_the_k_points_run_eV": 2.821, "conduction_band_at_the_level_that_one_electron_for_each_dopant_would_reach": {"slope_over_the_undoped_band's": 0.79, "with_only_the_seven_nearest_put_down_to_the_array": 0.77, "with_the_array's_own_slowing": 0.68, "weight_kept_percent": 78, "on_the_dopant_percent": 7.6, "mostly_in_its_shell": "p", "on_the_replaced_atom_when_undoped_percent": 3.9}, "impurity_bands_in_the_gap": [{"mean_eV": 0.25, "range_eV": [0.14, 0.31], "filled_percent": 100, "on_the_dopant_percent": 5, "on_its_neighbours_percent": 25, "can_hold_electrons": 2}, {"mean_eV": 1.85, "range_eV": [1.48, 1.95], "filled_percent": 100, "on_the_dopant_percent": 32, "on_its_neighbours_percent": 49, "can_hold_electrons": 2}], "dopant's_own_levels": [{"shell": "s", "lies": "in the gap", "mean_eV": 1.86, "range_eV": [1.77, 1.95], "filled_percent": 100, "on_the_dopant_percent": 32}], "energies_looked_at_eV": [-1.2, 8.3]}, "r²SCAN, a meta-GGA": {"k_mesh": "6×6×6, shifted off Γ", "spin": "It was run without spin.", "outcome": "It gives no free carriers.", "undoped_gap_eV": 2.657, "conduction_edge": {"note": "It isn't well defined, since the dopant spreads its weight over levels that lie well apart.", "split_between": [{"shift_eV": -1.641, "weight_percent": 39}, {"shift_eV": 0.912, "weight_percent": 53}]}, "valence_edge": {"shift_eV": -0.051, "weight_kept_percent": 69, "on_the_dopant_percent": 0.1}, "gap_between_the_cell's_filled_and_empty_bands_at_the_k_points_run_eV": 2.041, "conduction_band_at_the_level_that_one_electron_for_each_dopant_would_reach": {"slope_over_the_undoped_band's": 0.8, "with_only_the_seven_nearest_put_down_to_the_array": 0.78, "with_the_array's_own_slowing": 0.69, "weight_kept_percent": 78, "on_the_dopant_percent": 7.1, "mostly_in_its_shell": "p", "on_the_replaced_atom_when_undoped_percent": 3.9}, "impurity_bands_in_the_gap": [{"mean_eV": 0.2, "range_eV": [0.06, 0.29], "filled_percent": 100, "on_the_dopant_percent": 8, "on_its_neighbours_percent": 22, "can_hold_electrons": 2}, {"mean_eV": 1.43, "range_eV": [1.07, 1.58], "filled_percent": 100, "on_the_dopant_percent": 26, "on_its_neighbours_percent": 49, "can_hold_electrons": 2}], "energies_looked_at_eV": [-1.1, 7.1]}, "TASK, a meta-GGA made for band gaps": {"k_mesh": "6×6×6, shifted off Γ", "spin": "It was run without spin.", "outcome": "It gives no free carriers.", "undoped_gap_eV": 3.776, "conduction_edge": {"note": "It isn't well defined, since the dopant spreads its weight over levels that lie well apart.", "split_between": [{"shift_eV": -2.532, "weight_percent": 28}, {"shift_eV": 0.778, "weight_percent": 64}]}, "valence_edge": {"shift_eV": -0.038, "weight_kept_percent": 67, "on_the_dopant_percent": 0.1}, "gap_between_the_cell's_filled_and_empty_bands_at_the_k_points_run_eV": 2.937, "conduction_band_at_the_level_that_one_electron_for_each_dopant_would_reach": {"slope_over_the_undoped_band's": 0.81, "with_only_the_seven_nearest_put_down_to_the_array": 0.79, "with_the_array's_own_slowing": 0.71, "weight_kept_percent": 79, "on_the_dopant_percent": 6.8, "mostly_in_its_shell": "p", "on_the_replaced_atom_when_undoped_percent": 4.3}, "impurity_bands_in_the_gap": [{"mean_eV": 0.24, "range_eV": [0.11, 0.32], "filled_percent": 100, "on_the_dopant_percent": 8, "on_its_neighbours_percent": 23, "can_hold_electrons": 2}, {"mean_eV": 1.53, "range_eV": [1.28, 1.65], "filled_percent": 100, "on_the_dopant_percent": 26, "on_its_neighbours_percent": 50, "can_hold_electrons": 2}], "dopant's_own_levels": [{"shell": "p", "lies": "in the conduction band", "mean_eV": 6.42, "range_eV": [6.05, 7.36], "filled_percent": 0, "on_the_dopant_percent": 31}], "energies_looked_at_eV": [-1.2, 8.1]}, "LAK, a meta-GGA made for gaps and bonding": {"k_mesh": "6×6×6, shifted off Γ", "spin": "It was run without spin.", "outcome": "It gives no free carriers.", "undoped_gap_eV": 2.852, "conduction_edge": {"note": "It isn't well defined, since the dopant spreads its weight over levels that lie well apart.", "split_between": [{"shift_eV": -1.76, "weight_percent": 37}, {"shift_eV": 0.894, "weight_percent": 55}]}, "valence_edge": {"shift_eV": -0.047, "weight_kept_percent": 68, "on_the_dopant_percent": 0.1}, "gap_between_the_cell's_filled_and_empty_bands_at_the_k_points_run_eV": 2.16, "conduction_band_at_the_level_that_one_electron_for_each_dopant_would_reach": {"slope_over_the_undoped_band's": 0.81, "with_only_the_seven_nearest_put_down_to_the_array": 0.78, "with_the_array's_own_slowing": 0.7, "weight_kept_percent": 78, "on_the_dopant_percent": 7.0, "mostly_in_its_shell": "p", "on_the_replaced_atom_when_undoped_percent": 4.0}, "impurity_bands_in_the_gap": [{"mean_eV": 0.22, "range_eV": [0.08, 0.3], "filled_percent": 100, "on_the_dopant_percent": 7, "on_its_neighbours_percent": 22, "can_hold_electrons": 2}, {"mean_eV": 1.49, "range_eV": [1.14, 1.63], "filled_percent": 100, "on_the_dopant_percent": 26, "on_its_neighbours_percent": 49, "can_hold_electrons": 2}], "energies_looked_at_eV": [-1.1, 7.3]}, "agreement": "The methods agree on the number of free carriers."}, "repeat_in_a_second_code": {"method": "This case was drawn to be run in PBEsol in both VASP and Quantum ESPRESSO 7.5 (PseudoDojo's norm-conserving potentials, at 90 Ry), on the same structure and k-points. That tests the programs and potentials, and not the functional or our unfolding, since both take VASP's weights. Nor are these strains predictions, as the atoms aren't at rest in PBEsol.", "conduction_band's_slope_over_the_undoped_one's": {"VASP": 0.792, "Quantum ESPRESSO": 0.796, "difference_percent": 1}, "linear_strain_over_the_dopants'_density_ang3": {"VASP": 1.59, "Quantum ESPRESSO": 1.62, "difference_percent": 2}}, "run_times": ["PBEsol bands of the doped cell in Quantum ESPRESSO (32 atoms): 245 s on 32 vCPUs (AMD EPYC).", "PBEsol bands of the undoped cell in Quantum ESPRESSO (32 atoms): 404 s on 32 vCPUs (AMD EPYC)."]}